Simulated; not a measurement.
{"formula": "YCu3Al2", "space_group": "P6/mmm", "property": "electric field gradients and quadrupole couplings", "method": {"name": "r²SCAN", "program": "dft", "known_error": "In our tests on 74 crystals, 83 quadrupole couplings of various elements lay typically 10% from the measured ones, and within 25% four times in five, though small ones can be far off."}, "notes": ["The gradients are for atoms at rest. Vzz is the tensor's principal value of largest size. A coupling is the size of eQVzz/h, for the isotope's tabulated quadrupole moment Q (Stone, IAEA, INDC(NDS)-0833, 2021)."], "caution": "Some of these results are doubtful; see the notes after them.", "values": {"sites": {"Y": {"Vzz_1e21_V_per_m2": 2.89, "asymmetry": 0.0}, "Cu": {"Vzz_1e21_V_per_m2": 1.42, "asymmetry": 0.25, "Vzz_axis": "along c", "isotope": "63Cu", "quadrupole_coupling_size_MHz": 7.58, "highest_NQR_line_MHz": 3.83}, "Al": {"Vzz_1e21_V_per_m2": -2.07, "asymmetry": 0.0, "isotope": "27Al", "quadrupole_coupling_size_MHz": 7.32, "highest_NQR_line_MHz": 2.2}}}, "structure": {"cell": {"a": 5.261, "c": 3.934}, "sites": [["Y", "1a", 0, 0, 0], ["Cu", "3g", 0.5, 0, 0.5], ["Al", "2c", "1/3", "2/3", 0]], "relaxed_in": "r²SCAN", "starting_structure": "a calculated one from the Open Quantum Materials Database"}, "ground_state": {"method": "r²SCAN", "program": "dft", "energy_above_hull_meV_per_atom": 62, "magnetic_order": "none"}, "notes_on_the_results": {"notes": ["By Löwdin's projections, Cu's d orbitals hold 9.71 electrons, and dxy + dx²−y² − (dxz + dyz)/2 − dz² is +0.03, with z along the axis of Vzz. These counts move charge from anions to cations, so they compare only between sites with like neighbours, and to about 0.03 electron. A positive imbalance makes Vzz more positive, but uneven p orbitals, which aren't counted, often outweigh it.", "At Y and Al, a coarser mesh of k-points may change the gradient by up to a quarter, or by 0.04 × 10²¹ V/m² where it is small.", "The remaining notes are on the crystal's structure and ground state.", "The crystal lies 62 meV per atom above another structure of this formula, one built by analogy with a form of CeCu₃Al₂, in space group Cmmm."]}, "run_times": {"this_property": ["r²SCAN single point with electric field gradients (6 atoms, 5,376 k-points): 5 s on 16 vCPUs (AMD EPYC).", "r²SCAN single point with electric field gradients (6 atoms, 2,304 k-points): 25 s on 4 vCPUs (Intel Xeon).", "r²SCAN single point (6 atoms, 1,300 k-points): 24 s on 4 vCPUs (Intel Xeon).", "Together these used 4.6 vCPU-minutes."]}}